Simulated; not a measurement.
{"formula": "Ca2LaAg2Sn2", "space_group": "R-3m", "property": "relaxed structure and formation energy", "method": {"name": "r²SCAN", "program": "dft", "known_error": "On alloys and other crystals with few anions or none in our tests, it missed measured formation enthalpies by 0.05 eV per atom and volumes by 1.5% on average. Its competing phases and elements may have used any of our builds. Put on one zero, their energies agreed within 0.13 meV per atom in nine of ten, but about one magnetic run in fifty ended in another state."}, "notes": ["A learned potential took the relaxation's first steps, and DFT finished it. No distortion of lower symmetry was looked for, except any that an order of spins or orbitals brings, so the crystal may be unstable against one.", "The values with spin–orbit coupling rest on a further run, with no atom moved. All the others leave it out.", "The hull is built from a list of measured and predicted phases of these elements, in the same method. Most of those were relaxed by a learned potential and then loosely by DFT, which in a few left the potential's cell as it was.", "In our tests the cohesive energies of 22 transition metals missed by 0.4 eV per atom on average, and a compound carries its elements' errors in proportion.", "The states at the Fermi level are averaged over about 0.1 eV.", "Our list of phases has no other structure of this formula, so none was compared.", "r²SCAN puts grey tin, the reference for Sn, about 0.1 eV per atom too far below white tin, the metal (against the real difference in Mehl et al., arXiv:2010.07168). So a metal's formation energy can be about 0.1 eV too high for each Sn atom, as our fit to measured intermetallics also finds, with a wide scatter. That changes its energy above the hull only where elemental Sn is a competing phase."], "values": {"formation_energy_eV_per_atom": -0.568, "energy_above_hull_meV_per_atom": 82, "cohesive_energy_eV_per_atom": 3.48, "band_gap_eV": 0.0, "states_at_fermi_level_per_eV_per_atom": 0.37, "unenhanced_sommerfeld_coefficient_mJ_per_K2_per_mol_of_atoms": 0.87, "density_g_per_cm3": 5.81, "volume_Å3_per_atom": 27.45, "magnetic_order": "none", "formation_energy_with_spin_orbit_eV_per_atom": -0.57, "band_gap_with_spin_orbit_eV": 0.0, "states_at_fermi_level_with_spin_orbit_per_eV_per_atom": 0.37, "dimensions_of_bonding": 3, "is_polar": false, "nearest_neighbours_Å": {"Ag–Sn": 2.8, "Ca–Sn": 3.19, "La–Ag": 3.49}, "neighbours": {"Ca": "4 Sn (3 at 3.19 and 1 at 3.64 Å), 3 Ag at 3.22 Å, 3 Ca at 3.50 Å and 1 La at 3.68 Å", "La": "6 Ag at 3.49 Å, 6 Sn at 3.52 Å and 2 Ca at 3.68 Å", "Ag": "3 Sn at 2.80 Å, 3 Ca at 3.22 Å and 3 La at 3.49 Å", "Sn": "3 Ag at 2.80 Å, 4 Ca (3 at 3.19 and 1 at 3.64 Å) and 3 La at 3.52 Å"}, "lowest_mixture_of_other_formulas": [{"formula": "LaAgSn", "space_group": "P6_3mc", "share_of_atoms": 0.429, "formation_energy_eV_per_atom": -0.722, "structure_is_by_analogy": true}, {"formula": "Ca2Sn", "space_group": "Pnma", "share_of_atoms": 0.333, "formation_energy_eV_per_atom": -0.766, "structure_is_from": "the Materials Project"}, {"formula": "Ca2Ag7", "space_group": "Cmcm", "share_of_atoms": 0.143, "formation_energy_eV_per_atom": -0.218, "structure_is_from": "the Materials Project"}, {"formula": "CaAgSn", "space_group": "P-6m2", "share_of_atoms": 0.095, "formation_energy_eV_per_atom": -0.564, "structure_is_by_analogy": true}], "energy_above_that_mixture_meV_per_atom": 82}, "structure": {"cell": {"a": 4.842, "c": 28.39}, "sites": [["Ca", "6c", 0, 0, 0.1296], ["La", "3a", 0, 0, 0], ["Ag", "6c", 0, 0, 0.4069], ["Sn", "6c", 0, 0, 0.2579]], "relaxed_in": "r²SCAN", "before_relaxation": {"source": "a calculated one from the Alexandria database", "space_group": "R-3m", "cell": {"a": 4.882, "c": 28.23}, "sites": [["Ca", "6c", 0, 0, 0.1293], ["La", "3a", 0, 0, 0], ["Ag", "6c", 0, 0, 0.4051], ["Sn", "6c", 0, 0, 0.2586]]}}, "notes_on_the_results": {"notes": ["The formation energy is relative to fcc Ca, double hcp La, fcc Ag and grey Sn.", "No lower state came from starting with parallel or opposed spins."]}, "run_times": {"relaxation_and_ground_state": ["The learned potential PET-MAD, first guess at the structure, which DFT may not use (7 atoms): 11 s on 4 vCPUs (Intel Xeon).", "r²SCAN single point, 7 runs (7 atoms): from 11 s (242 k-points, light settings) to 27 s (242 k-points, spin-polarised, light settings) on 4 vCPUs (Intel Xeon), summing to 2.4 min.", "r²SCAN single point, 3 runs (14 atoms, spin-polarised, light settings): from 10 s (121 k-points) to 27 s (128 k-points) on 16 vCPUs (Intel Xeon), summing to 61 s.", "r²SCAN relaxation (7 atoms, 242 k-points, 5 steps): 35 s on 4 vCPUs (Intel Xeon).", "r²SCAN single point with band energies (7 atoms, 256 k-points, bands at 150 k-points): 14 s on 16 vCPUs (Intel Xeon).", "r²SCAN single point with density of states (7 atoms, 100 k-points, 800-point k-mesh for the density of states): 25 s on 4 vCPUs (Intel Xeon).", "r²SCAN+SOC single point with density of states (7 atoms, 100 k-points, 800-point k-mesh for the density of states): 14 s on 16 vCPUs (Intel Xeon).", "Together these used 38 vCPU-minutes."]}}